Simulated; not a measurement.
{"formula": "CaAg11Al", "space_group": "C2/m", "property": "plasma frequency and Fermi velocity", "method": {"name": "r²SCAN", "program": "The DFT code and BoltzTraP2 26.3.1", "known_error": "In our tests on 28 metals, its plasma frequencies missed the measured ones by 13% in the median and were mostly too high, most of all in the magnets Fe and FeSn, at 1.7 and 2.6 times the measured."}, "notes": ["BoltzTraP2 interpolated the bands from 15810 irreducible k-points. The sums over the Fermi surface are at 300 K, without spin–orbit coupling. The plasma frequency is Drude's, unscreened. All electrons are taken to have one mean free path λ, which isn't calculated. Correlations that make electrons heavier are left out."], "structure": {"cell": {"a": 5.397, "b": 13.416, "c": 7.152, "beta": 110.47}, "sites": [["Ca", "2a", 0, 0, 0], ["Ag", "2c", 0, 0, 0.5], ["Ag", "4e", 0.25, 0.25, 0], ["Ag", "8j", 0.0957, 0.3929, 0.2203], ["Ag", "8j", 0.1705, 0.1751, 0.3539], ["Al", "2d", 0, 0.5, 0.5]], "relaxed_in": "r²SCAN", "starting_structure": "a calculated one from the Alexandria database"}, "values": {"plasma_frequency_eV": 5.65, "rms_fermi_velocity_1e5_m_per_s": 8.8, "resistivity_times_mean_free_path_1e-16_ohm_m2": 14.3, "lowest_plasma_frequency_eV": 5.07, "highest_plasma_frequency_eV": 6.0, "resistivity_times_mean_free_path_along_best_axis_1e-16_ohm_m2": 12.7, "resistivity_times_mean_free_path_along_worst_axis_1e-16_ohm_m2": 17.3}, "ground_state": {"method": "r²SCAN", "program": "dft", "energy_above_hull_meV_per_atom": 15, "magnetic_order": "none"}, "notes_on_the_results": {"notes": ["The plasma frequency is 6.00 eV along b, 5.85 at 13° from c and 5.07 at 13° from the normal to the bc plane, with a root mean square of 5.65. On their own k-mesh, these sums have 0.29 states per eV and atom at the Fermi level.", "The resistivity times λ is 12.7 × 10⁻¹⁶ Ω m² along b, 13.6 at 7° from [10−1] and 17.3 at 22° from the normal to the bc plane, with a harmonic mean of 14.3."]}, "run_times": {"this_property": ["r²SCAN single point with band energies, 38 runs (13 atoms, 240 k-points): from 19 s (bands at 114 k-points) to 53 s (bands at 320 k-points) on 16 vCPUs (AMD EPYC), summing to 25 min.", "BoltzTraP2, band interpolation and Boltzmann transport, 4 runs (13 atoms, 6 bands): from 6 s (114 irreducible k-points) to 20 s (1,845 irreducible k-points) on 4 vCPUs (AMD EPYC), summing to 44 s.", "BoltzTraP2, band interpolation and Boltzmann transport, 2 runs (13 atoms, 6 bands): 67 s (5,392 irreducible k-points) and 16 min (15,810 irreducible k-points) on 32 vCPUs.", "Together these used 16 vCPU-hours."]}}